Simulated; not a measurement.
{"formula": "Li3SbS3", "space_group": "Pna2_1", "property": "surface energy and band edges", "of": {"face": "(2 0 1)", "terminations": ["LiSbS, with S at 0.35 Å beneath it as cut", "Li, with Li at 0.20 Å and S at 0.39 Å beneath it as cut"]}, "method": {"name": "r²SCAN on a slab", "program": "dft"}, "notes": ["The cut breaks 10.8 Li–S (2.44 to 2.78 Å) bonds per nm², for the two new faces together.", "The slab's two sides differ, so its energy and stress are their means, and any pair of numbers is in the order of the terminations.", "The slab is bare and stoichiometric. A learned potential (PET-OMat) chose its cut.", "The values leave out spin–orbit coupling.", "The remaining notes are on the crystal's structure and ground state.", "The gap in r²SCAN is typically 20 to 30% too narrow, by our tests."], "caution": "Some of these results are doubtful; see the notes after them.", "values": {"mean_surface_energy_J_per_m2": null, "ionisation_energy_eV": null, "electron_affinity_eV": null}, "structure": {"cell": {"a": 8.005, "b": 6.796, "c": 10.128}, "sites": [["Li", "4a", 0.06, 0.0436, 0], ["Li", "4a", 0.0888, 0.3458, 0.4585], ["Li", "4a", 0.2431, 0.3747, 0.1588], ["Sb", "4a", 0.2368, 0.3948, 0.7751], ["S", "4a", 0.0368, 0.1384, 0.2663], ["S", "4a", 0.1607, 0.696, 0.4583], ["S", "4a", 0.178, 0.7041, 0.0818]], "relaxed_in": "r²SCAN", "starting_structure": "a calculated one from the Materials Project", "slab": {"atoms": 140, "thickness_A": 18.6, "surface_cell": {"a": 6.8, "b": 21.78, "gamma": 90.0}}}, "ground_state": {"method": "r²SCAN", "program": "dft", "energy_above_hull_meV_per_atom": 0, "magnetic_order": "none"}, "notes_on_the_results": {"notes": ["As cut, the slab has an electric field inside, from a polar cut or from charge that passes between its sides, and it wasn't relaxed. Another termination of this face needn't have one. Such a field tilts a slab's levels, and makes its energy depend on its thickness. So its figures are unreliable, and none is given as a value.", "The remaining notes are on the crystal's structure and ground state.", "Learned potentials relaxed some other structures of this formula and put them higher, and DFT didn't calculate them, so one may still be lower."], "on_the_method": {"known_error": "None applies, since it gives no value."}}, "run_times": {"this_property": ["The learned potential PET-OMat, first guess at the structure, which DFT may not use (28 atoms): 9 s on 4 vCPUs (AMD EPYC).", "The learned potential PET-OMat, screening and relaxations of candidate slabs, 5 runs (at most 128 atoms): from 2.2 min (1 face) to 10 min (13 faces) on 16 vCPUs, summing to 23 min.", "r²SCAN relaxation in a fixed cell, 2 runs (6 k-points, cell with vacuum): 29 s (56 atoms, 5 steps) and 34 s (84 atoms, 4 steps) on 16 vCPUs (AMD EPYC).", "r²SCAN single point, 25 runs: from 13 s (56 atoms, 4 k-points, cell with vacuum) to 8.0 min (168 atoms, 32 k-points, cell with vacuum) on 16 vCPUs (AMD EPYC), summing to 41 min.", "r²SCAN single point, 5 runs (28 atoms): from 14 s (18 k-points) to 29 s (30 k-points) on 4 vCPUs (AMD EPYC), summing to 97 s.", "r²SCAN single point with band energies (84 atoms, 6 k-points, bands at 14 k-points, cell with vacuum): 57 s on 16 vCPUs (AMD EPYC).", "r²SCAN single point with band energies, 2 runs (28 atoms, bands at 1 k-point): 17 s (18 k-points) and 18 s (24 k-points) on 4 vCPUs (AMD EPYC).", "HSE06 single point with band energies (28 atoms, 24 k-points, bands at 4 k-points): 31 s on 32 vCPUs (AMD EPYC).", "HSE06 single point (56 atoms, 4 k-points, cell with vacuum): 60 s on 16 vCPUs (AMD EPYC).", "Together these used 18 vCPU-hours.", "These runs were for 9 cuts of its faces together."]}}